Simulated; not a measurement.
{"formula": "CrGeTe3", "space_group": "R-3", "property": "magnetic ground state among collinear orders", "method": {"name": "r²SCAN+rVV10", "program": "dft", "known_error": "On insulators without a U in our tests, it told rightly whether a magnet has a net moment or is an antiferromagnet in 124 of 135, missed measured ordered moments by 0.4 μB on average, and gave an order to 9 of 22 that really have none."}, "notes": ["The moments are spins alone, and a site's is that within a sphere whose radius is about 0.4 of its atom's shortest bond.", "The values with spin–orbit coupling rest on a further run, with no atom moved and the spins started along c. All the others leave it out.", "Without a U, the gap in r²SCAN+rVV10 of a compound with moments on an open d shell can be several times too narrow.", "With spin–orbit coupling a gap in r²SCAN+rVV10 is usually too narrow, so it needn't be nearer the real one than the gap without."], "caution": "Some of these results are doubtful; see the notes after them.", "values": {"magnetic_order": "ferromagnetic", "kind_of_order_is_decided_in_this_method": true, "net_moment_μB_per_formula_unit": 3.0, "magnetisation_T": 0.25, "site_moments_μB": {"Cr": 3.2, "Ge": 0.03, "Te": -0.09}, "with_spin_orbit": {"sizes_of_spin_moments_μB": {"Cr": 3.2}, "net_spin_moment_μB_per_formula_unit": 3.01}, "without_it_on_the_same_k_points": {"sizes_of_spin_moments_μB": {"Cr": 3.2}, "net_spin_moment_μB_per_formula_unit": 3.0}, "list_of_orders": [{"order": "parallel spins", "energy_meV_per_magnetic_atom": 0}, {"order": "spins opposed in none of the Cr–Cr pairs at 3.97 Å and 1/7 at 6.88 Å", "energy_meV_per_magnetic_atom": 1.8}, {"order": "spins opposed in 1/3 of the Cr–Cr pairs at 3.97 Å and 4/7 at 6.88 Å", "energy_meV_per_magnetic_atom": 22}, {"order": "spins opposed in 1/3 of the Cr–Cr pairs at 3.97 Å and 5/7 at 6.88 Å", "energy_meV_per_magnetic_atom": 24}, {"order": "spins opposed in all of the Cr–Cr pairs at 3.97 Å and 1/7 at 6.88 Å", "energy_meV_per_magnetic_atom": 54}]}, "measured": ["The measured magnetic order is ferromagnetic, at 2 K, by SQUID magnetometry, on a single crystal (Wang et al., arXiv:2301.02974, 2023).", "The measured net moment is about 3 μB per formula unit, at 2 K, by SQUID magnetometry, on a single crystal (Zhu et al., arXiv:2107.03835, 2021).", "A real order can be non-collinear, or repeat over a longer distance than any of the few arrangements that are calculated.", "A measured moment includes the orbital part, which a calculation without spin–orbit coupling leaves out.", "Measured: net moment 0.6 μB/atom (roughly, at 2 K, by SQUID magnetometry, on a single crystal).", "Measured: ordered moment 3 μB (layered van der Waals crystal, ferromagnetic, single crystal, for Cr, 10 K, magnetization).", "Measured: saturation moment per atom 0.6 μB (layered van der Waals honeycomb, single crystal, 2 K, isothermal magnetization)."], "structure": {"cell": {"a": 6.875, "c": 20.771}, "sites": [["Cr", "6c", 0, 0, 0.1658], ["Ge", "6c", 0, 0, 0.4427], ["Te", "18f", -0.0029, 0.3671, 0.583]], "relaxed_in": "r²SCAN+rVV10", "starting_structure": "a measured one from the Crystallography Open Database"}, "ground_state": {"method": "r²SCAN+rVV10", "program": "dft", "energy_above_hull_meV_per_atom": 0}, "notes_on_the_results": {"notes": ["By their coarse meshes of k-points, the list's energies can be several meV off.", "This is the lowest state found from eight collinear starts. The list's distances and energies, per Cr, are from rougher runs with fewer k-points, on the structure relaxed from parallel spins. With the two compared states relaxed and with the full k-points, the best other state lies 1.8 meV per Cr higher. The list leaves out further states, from +34 up."]}}